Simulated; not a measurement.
{"material": "amorphous Sr₀.₉Al₀.₁O₁.₀₅ on GaN", "family": "amorphous insulators on GaN and silicon carbide", "design": {"channel": "GaN", "host": "Sr", "guest": "Al", "share": 0.1, "nitrogen": 0}, "what": "one periodic stack of amorphous Sr₀.₉Al₀.₁O₁.₀₅ and GaN(0001), with two interfaces", "formula": "Al6Ga120Sr49H18N120O67", "method": "Quenched from the melt with the learned potential PET-MAD, and partly relaxed in r²SCAN with the channel's inner planes held. The barriers use this stack's line-up, HSE06 edges for the channel, and dielectric-dependent PBE0 edges for the vibrating glass. The channel is two mirrored halves, whose backs are capped with hydrogen and face each other across a gap.", "check_against_measurements": {"summary": "Barriers for holes were compared with 18 photoemission values from three groups, mostly of simple oxides on GaN. A change of insulator within one group's values was 0.63 eV off, against 1.03 eV for predicting no change, but among the metal oxides alone it was hardly better than predicting no change. Barriers for electrons failed the same check (1.6 eV off, no better than no change), and oxynitrides, the interface's own dipole and the other properties are unchecked.", "properties": {"barrier for holes": {"bar": "missed, with an error in a change of 0.63 eV, where 0.5 was allowed and predicting no change gives 1.03", "least_change_taken_as_resolved": "0.65 eV"}}, "failed": {"barrier for electrons": "an error in a change of 1.63 eV, against a bar of 0.50 and 1.60 for predicting no change"}}, "known_limit": "Against 12 measured cases on GaN and SiC, ten of this method's conduction edges were within about 0.8 eV, as often high as low. MgO's was about 3 eV too low, and that of an oxide of Al and Ti 1.5 eV too high. So a change in the barrier for electrons between insulators was no better than predicting none.", "caveats": ["By our own rule, a cell is partly crystallised if its cations' strongest Bragg peak is over half a perfect crystal's. Glassy ones have 0.15 to 0.4 of it, and some lie between.", "The hybrid's gaps of these glasses can miss those of real films by about 2 eV either way. Silica's is 9.9 eV against a measured 8.9 (Afanas'ev and Stesmans, 2000), and MgO's barriers on GaN are 2.3 eV for holes and 0.1 for electrons, against a measured 1.2 and 2.8 (Supardan and colleagues, 2019)."], "quench_ps": 13.8, "partly_crystallised": false, "strongest_bragg_peak_of_the_cations": 0.186, "barriers_ev": {"electrons": 1.536, "holes": -0.179}, "r2scan_gap_at_one_k_point_ev": 0.801, "largest_force_left_ev_angstrom": 0.19, "structure_from_learned_potential": {"lattice_angstrom": [[9.567, 5.524, 0.0], [-9.567, 5.524, 0.0], [0.0, 0.0, 52.631]], "sites_fractional": [["Ga", 0.0088, 0.5208, 0.532], ["Ga", 0.1507, 0.8117, 0.5317], ["Ga", 0.0081, 0.999, 0.5347], ["Ga", 0.1654, 0.3447, 0.5349], ["Ga", 0.3421, 0.6652, 0.5252], ["Ga", 0.3357, 0.1716, 0.5375], ["Ga", 0.5047, 0.4998, 0.5359], ["Ga", 0.6812, 0.837, 0.5354], ["Ga", 0.4913, 0.9886, 0.5361], ["Ga", 0.6776, 0.3347, 0.5349], ["Ga", 0.8318, 0.6642, 0.521], ["Ga", 0.838, 0.1666, 0.5358], ["N", 0.1788, 0.6676, 0.5175], ["N", 0.3228, 0.9928, 0.5239], ["N", 0.1704, 0.1748, 0.5233], ["N", 0.3405, 0.4975, 0.5203], ["N", 0.5105, 0.8342, 0.5215], ["N", 0.5061, 0.3329, 0.523], ["N", 0.6647, 0.6655, 0.5203], ["N", 0.8425, 0.003, 0.5217], ["N", 0.663, 0.1588, 0.5233], ["N", 0.8361, 0.4988, 0.5187], ["N", 0.0003, 0.8319, 0.5183], ["N", 0.9965, 0.3418, 0.5219], ["Ga", 0.1666, 0.6665, 0.4814], ["Ga", 0.3329, 0.0006, 0.4853], ["Ga", 0.168, 0.1682, 0.4853], ["Ga", 0.3336, 0.4966, 0.4831], ["Ga", 0.5038, 0.8367, 0.4835], ["Ga", 0.5006, 0.3328, 0.4853], ["Ga", 0.6615, 0.6665, 0.4828], ["Ga", 0.8351, 0.001, 0.4847], ["Ga", 0.6666, 0.1653, 0.4853], ["Ga", 0.833, 0.4955, 0.4818], ["Ga", 0.0033, 0.8373, 0.4817], ["Ga", 0.9991, 0.3333, 0.4846], ["N", 0.0, 0.5, 0.4716], ["N", 0.1667, 0.8333, 0.4716], ["N", 0.0, 0.0, 0.4716], ["N", 0.1667, 0.3333, 0.4716], ["N", 0.3333, 0.6667, 0.4716], ["N", 0.3333, 0.1667, 0.4716], ["N", 0.5, 0.5, 0.4716], ["N", 0.6667, 0.8333, 0.4716], ["N", 0.5, 0.0, 0.4716], ["N", 0.6667, 0.3333, 0.4716], ["N", 0.8333, 0.6667, 0.4716], ["N", 0.8333, 0.1667, 0.4716], ["Ga", 0.0, 0.5, 0.4344], ["Ga", 0.1667, 0.8333, 0.4344], ["Ga", 0.0, 0.0, 0.4344], ["Ga", 0.1667, 0.3333, 0.4344], ["Ga", 0.3333, 0.6667, 0.4344], ["Ga", 0.3333, 0.1667, 0.4344], ["Ga", 0.5, 0.5, 0.4344], ["Ga", 0.6667, 0.8333, 0.4344], ["Ga", 0.5, 0.0, 0.4344], ["Ga", 0.6667, 0.3333, 0.4344], ["Ga", 0.8333, 0.6667, 0.4344], ["Ga", 0.8333, 0.1667, 0.4344], ["N", 0.1667, 0.6667, 0.4222], ["N", 0.3333, 1.0, 0.4222], ["N", 0.1667, 0.1667, 0.4222], ["N", 0.3333, 0.5, 0.4222], ["N", 0.5, 0.8333, 0.4222], ["N", 0.5, 0.3333, 0.4222], ["N", 0.6667, 0.6667, 0.4222], ["N", 0.8333, 1.0, 0.4222], ["N", 0.6667, 0.1667, 0.4222], ["N", 0.8333, 0.5, 0.4222], ["N", 0.0, 0.8333, 0.4222], ["N", 1.0, 0.3333, 0.4222], ["Ga", 0.1667, 0.6667, 0.3851], ["Ga", 0.3333, 1.0, 0.3851], ["Ga", 0.1667, 0.1667, 0.3851], ["Ga", 0.3333, 0.5, 0.3851], ["Ga", 0.5, 0.8333, 0.3851], ["Ga", 0.5, 0.3333, 0.3851], ["Ga", 0.6667, 0.6667, 0.3851], ["Ga", 0.8333, 1.0, 0.3851], ["Ga", 0.6667, 0.1667, 0.3851], ["Ga", 0.8333, 0.5, 0.3851], ["Ga", 0.0, 0.8333, 0.3851], ["Ga", 1.0, 0.3333, 0.3851], ["N", 0.0, 0.5, 0.3729], ["N", 0.1667, 0.8333, 0.3729], ["N", 0.0, 0.0, 0.3729], ["N", 0.1667, 0.3333, 0.3729], ["N", 0.3333, 0.6667, 0.3729], ["N", 0.3333, 0.1667, 0.3729], ["N", 0.5, 0.5, 0.3729], ["N", 0.6667, 0.8333, 0.3729], ["N", 0.5, 0.0, 0.3729], ["N", 0.6667, 0.3333, 0.3729], ["N", 0.8333, 0.6667, 0.3729], ["N", 0.8333, 0.1667, 0.3729], ["Ga", 0.0, 0.5, 0.3357], ["Ga", 0.1667, 0.8333, 0.3357], ["Ga", 0.0, 0.0, 0.3357], ["Ga", 0.1667, 0.3333, 0.3357], ["Ga", 0.3333, 0.6667, 0.3357], ["Ga", 0.3333, 0.1667, 0.3357], ["Ga", 0.5, 0.5, 0.3357], ["Ga", 0.6667, 0.8333, 0.3357], ["Ga", 0.5, 0.0, 0.3357], ["Ga", 0.6667, 0.3333, 0.3357], ["Ga", 0.8333, 0.6667, 0.3357], ["Ga", 0.8333, 0.1667, 0.3357], ["N", 0.1667, 0.6667, 0.3236], ["N", 0.3333, 1.0, 0.3236], ["N", 0.1667, 0.1667, 0.3236], ["N", 0.3333, 0.5, 0.3236], ["N", 0.5, 0.8333, 0.3236], ["N", 0.5, 0.3333, 0.3236], ["N", 0.6667, 0.6667, 0.3236], ["N", 0.8333, 1.0, 0.3236], ["N", 0.6667, 0.1667, 0.3236], ["N", 0.8333, 0.5, 0.3236], ["N", 0.0, 0.8333, 0.3236], ["N", 1.0, 0.3333, 0.3236], ["H", 0.3333, 1.0, 0.3042], ["H", 0.1667, 0.1667, 0.3042], ["H", 0.3333, 0.5, 0.3042], ["H", 0.5, 0.8333, 0.3042], ["H", 0.6667, 0.6667, 0.3042], ["H", 0.6667, 0.1667, 0.3042], ["H", 0.8333, 0.5, 0.3042], ["H", 0.0, 0.8333, 0.3042], ["H", 1.0, 0.3333, 0.3042], ["Ga", 0.0126, 0.5076, 0.9966], ["Ga", 0.1604, 0.8427, 0.9979], ["Ga", 0.9996, 0.9978, 0.0099], ["Ga", 0.1618, 0.3313, 0.9994], ["Ga", 0.3354, 0.67, 0.0063], ["Ga", 0.3354, 0.1669, 0.9998], ["Ga", 0.4957, 0.4963, 0.0008], ["Ga", 0.6806, 0.8301, 0.9975], ["Ga", 0.4964, 0.9957, 0.9971], ["Ga", 0.6698, 0.3383, 0.9974], ["Ga", 0.8336, 0.6642, 0.0078], ["Ga", 0.8337, 0.1633, 0.9979], ["N", 0.1707, 0.6777, 0.0116], ["N", 0.3328, 0.9997, 0.0115], ["N", 0.1678, 0.1671, 0.0129], ["N", 0.3289, 0.4985, 0.0128], ["N", 0.5103, 0.8335, 0.0106], ["N", 0.5024, 0.3335, 0.0123], ["N", 0.664, 0.6609, 0.013], ["N", 0.8319, 0.9986, 0.0134], ["N", 0.6653, 0.1659, 0.0099], ["N", 0.8416, 0.5003, 0.0115], ["N", 0.9968, 0.8301, 0.0156], ["N", 0.9983, 0.3345, 0.0112], ["Ga", 0.1648, 0.6677, 0.0493], ["Ga", 0.3338, 1.0, 0.0486], ["Ga", 0.1702, 0.1699, 0.0504], ["Ga", 0.3325, 0.4984, 0.0502], ["Ga", 0.5032, 0.8361, 0.0491], ["Ga", 0.5012, 0.333, 0.0491], ["Ga", 0.6644, 0.6663, 0.0503], ["Ga", 0.8302, 0.0004, 0.0504], ["Ga", 0.6662, 0.1666, 0.0478], ["Ga", 0.8341, 0.4965, 0.0495], ["Ga", 0.0014, 0.8323, 0.0522], ["Ga", 0.9993, 0.3333, 0.0484], ["N", 0.0, 0.5, 0.0615], ["N", 0.1667, 0.8333, 0.0615], ["N", 0.0, 0.0, 0.0615], ["N", 0.1667, 0.3333, 0.0615], ["N", 0.3333, 0.6667, 0.0615], ["N", 0.3333, 0.1667, 0.0615], ["N", 0.5, 0.5, 0.0615], ["N", 0.6667, 0.8333, 0.0615], ["N", 0.5, 0.0, 0.0615], ["N", 0.6667, 0.3333, 0.0615], ["N", 0.8333, 0.6667, 0.0615], ["N", 0.8333, 0.1667, 0.0615], ["Ga", 0.0, 0.5, 0.0987], ["Ga", 0.1667, 0.8333, 0.0987], ["Ga", 0.0, 0.0, 0.0987], ["Ga", 0.1667, 0.3333, 0.0987], ["Ga", 0.3333, 0.6667, 0.0987], ["Ga", 0.3333, 0.1667, 0.0987], ["Ga", 0.5, 0.5, 0.0987], ["Ga", 0.6667, 0.8333, 0.0987], ["Ga", 0.5, 0.0, 0.0987], ["Ga", 0.6667, 0.3333, 0.0987], ["Ga", 0.8333, 0.6667, 0.0987], ["Ga", 0.8333, 0.1667, 0.0987], ["N", 0.1667, 0.6667, 0.1109], ["N", 0.3333, 1.0, 0.1109], ["N", 0.1667, 0.1667, 0.1109], ["N", 0.3333, 0.5, 0.1109], ["N", 0.5, 0.8333, 0.1109], ["N", 0.5, 0.3333, 0.1109], ["N", 0.6667, 0.6667, 0.1109], ["N", 0.8333, 1.0, 0.1109], ["N", 0.6667, 0.1667, 0.1109], ["N", 0.8333, 0.5, 0.1109], ["N", 0.0, 0.8333, 0.1109], ["N", 1.0, 0.3333, 0.1109], ["Ga", 0.1667, 0.6667, 0.148], ["Ga", 0.3333, 1.0, 0.148], ["Ga", 0.1667, 0.1667, 0.148], ["Ga", 0.3333, 0.5, 0.148], ["Ga", 0.5, 0.8333, 0.148], ["Ga", 0.5, 0.3333, 0.148], ["Ga", 0.6667, 0.6667, 0.148], ["Ga", 0.8333, 1.0, 0.148], ["Ga", 0.6667, 0.1667, 0.148], ["Ga", 0.8333, 0.5, 0.148], ["Ga", 0.0, 0.8333, 0.148], ["Ga", 1.0, 0.3333, 0.148], ["N", 0.0, 0.5, 0.1602], ["N", 0.1667, 0.8333, 0.1602], ["N", 0.0, 0.0, 0.1602], ["N", 0.1667, 0.3333, 0.1602], ["N", 0.3333, 0.6667, 0.1602], ["N", 0.3333, 0.1667, 0.1602], ["N", 0.5, 0.5, 0.1602], ["N", 0.6667, 0.8333, 0.1602], ["N", 0.5, 0.0, 0.1602], ["N", 0.6667, 0.3333, 0.1602], ["N", 0.8333, 0.6667, 0.1602], ["N", 0.8333, 0.1667, 0.1602], ["Ga", 0.0, 0.5, 0.1974], ["Ga", 0.1667, 0.8333, 0.1974], ["Ga", 0.0, 0.0, 0.1974], ["Ga", 0.1667, 0.3333, 0.1974], ["Ga", 0.3333, 0.6667, 0.1974], ["Ga", 0.3333, 0.1667, 0.1974], ["Ga", 0.5, 0.5, 0.1974], ["Ga", 0.6667, 0.8333, 0.1974], ["Ga", 0.5, 0.0, 0.1974], ["Ga", 0.6667, 0.3333, 0.1974], ["Ga", 0.8333, 0.6667, 0.1974], ["Ga", 0.8333, 0.1667, 0.1974], ["N", 0.1667, 0.6667, 0.2095], ["N", 0.3333, 1.0, 0.2095], ["N", 0.1667, 0.1667, 0.2095], ["N", 0.3333, 0.5, 0.2095], ["N", 0.5, 0.8333, 0.2095], ["N", 0.5, 0.3333, 0.2095], ["N", 0.6667, 0.6667, 0.2095], ["N", 0.8333, 1.0, 0.2095], ["N", 0.6667, 0.1667, 0.2095], ["N", 0.8333, 0.5, 0.2095], ["N", 0.0, 0.8333, 0.2095], ["N", 1.0, 0.3333, 0.2095], ["H", 0.3333, 1.0, 0.2289], ["H", 0.1667, 0.1667, 0.2289], ["H", 0.3333, 0.5, 0.2289], ["H", 0.5, 0.8333, 0.2289], ["H", 0.6667, 0.6667, 0.2289], ["H", 0.6667, 0.1667, 0.2289], ["H", 0.8333, 0.5, 0.2289], ["H", 0.0, 0.8333, 0.2289], ["H", 1.0, 0.3333, 0.2289], ["O", 0.2277, 0.0672, 0.7376], ["O", 0.466, 0.9623, 0.9631], ["O", 0.8904, 0.4409, 0.6673], ["O", 0.2579, 0.3996, 0.6712], ["Sr", 0.4777, 0.6182, 0.8841], ["O", 0.9663, 0.1796, 0.8404], ["Sr", 0.0108, 0.0116, 0.819], ["Sr", 0.8582, 0.7046, 0.5788], ["O", 0.33, 0.6809, 0.6629], ["O", 0.2266, 0.177, 0.7942], ["O", 0.0043, 0.4009, 0.9027], ["O", 0.7054, 0.8247, 0.5693], ["O", 0.6547, 0.8742, 0.877], ["O", 0.0549, 0.7681, 0.8652], ["Sr", 0.1366, 0.9807, 0.648], ["O", 0.1011, 0.8097, 0.817], ["Sr", 0.6561, 0.0843, 0.5953], ["Sr", 0.1032, 0.661, 0.6457], ["O", 0.0438, 0.5182, 0.7165], ["O", 0.0898, 0.1518, 0.6261], ["O", 0.937, 0.7108, 0.7489], ["O", 0.9255, 0.8039, 0.6185], ["O", 0.5244, 0.0218, 0.6996], ["Sr", 0.2273, 0.1482, 0.8916], ["Sr", 0.8658, 0.3002, 0.816], ["O", 0.1481, 0.4472, 0.7943], ["O", 0.3327, 0.7056, 0.9098], ["Sr", 0.2256, 0.3426, 0.8289], ["Al", 0.7512, 0.3541, 0.6455], ["Sr", 0.3954, 0.2724, 0.7614], ["O", 0.2597, 0.7525, 0.7643], ["O", 0.5978, 0.214, 0.6595], ["O", 0.1718, 0.4138, 0.5665], ["Sr", 0.704, 0.6988, 0.6405], ["O", 0.8584, 0.1649, 0.5703], ["O", 0.0577, 0.5314, 0.9633], ["Sr", 0.5651, 0.3651, 0.593], ["O", 0.5053, 0.3898, 0.8461], ["O", 0.4542, 0.9341, 0.5696], ["Sr", 0.5909, 0.5848, 0.8179], ["Sr", 0.6807, 0.0405, 0.7652], ["O", 0.1024, 0.8721, 0.9675], ["O", 0.9834, 0.0354, 0.9078], ["O", 0.0902, 0.8032, 0.6797], ["O", 0.3341, 0.1909, 0.9655], ["O", 0.5687, 0.5243, 0.7732], ["Sr", 0.5804, 0.5342, 0.7247], ["Sr", 0.255, 0.3292, 0.5982], ["O", 0.87, 0.2728, 0.7563], ["O", 0.3011, 0.5568, 0.8517], ["O", 0.8447, 0.1337, 0.9644], ["O", 0.2771, 0.8995, 0.6273], ["Sr", 0.4692, 0.1638, 0.8284], ["O", 0.7385, 0.819, 0.9654], ["Al", 0.3385, 0.3409, 0.9532], ["Sr", 0.2388, 0.8267, 0.9363], ["Sr", 0.8514, 0.8257, 0.8811], ["Sr", 0.181, 0.1943, 0.7046], ["O", 0.5229, 0.7529, 0.8039], ["O", 0.6627, 0.1839, 0.8576], ["Sr", 0.0646, 0.237, 0.7665], ["Sr", 0.1974, 0.4842, 0.9309], ["Sr", 0.4909, 0.9745, 0.8842], ["O", 0.7416, 0.378, 0.5679], ["O", 0.3366, 0.3599, 0.9207], ["Sr", 0.6454, 0.9558, 0.8304], ["Sr", 0.9028, 0.6229, 0.7005], ["Sr", 0.1318, 0.5882, 0.8738], ["O", 0.5142, 0.5187, 0.5705], ["O", 0.6887, 0.3774, 0.9634], ["O", 0.8699, 0.0082, 0.7834], ["O", 0.4756, 0.4964, 0.9663], ["O", 0.6759, 0.1378, 0.9167], ["O", 0.0304, 0.948, 0.5666], ["O", 0.677, 0.6626, 0.6854], ["O", 0.7006, 0.6034, 0.9009], ["O", 0.5992, 0.3305, 0.7086], ["Sr", 0.1483, 0.8927, 0.7705], ["O", 0.2139, 0.0619, 0.8491], ["Sr", 0.2641, 0.9125, 0.7114], ["Sr", 0.2594, 0.5559, 0.7041], ["O", 0.9232, 0.1293, 0.6953], ["Sr", 0.8429, 0.2915, 0.71], ["Al", 0.3029, 0.5284, 0.6464], ["O", 0.1578, 0.4784, 0.6257], ["Sr", 0.9011, 0.0003, 0.5985], ["O", 0.6273, 0.1216, 0.8021], ["Al", 0.1957, 0.8977, 0.8463], ["Sr", 0.996, 0.265, 0.6523], ["Sr", 0.7746, 0.7718, 0.7677], ["Sr", 0.0207, 0.5409, 0.76], ["Sr", 0.4864, 0.3887, 0.6635], ["O", 0.3518, 0.1837, 0.5727], ["O", 0.6844, 0.4605, 0.633], ["Sr", 0.488, 0.7123, 0.5912], ["O", 0.3538, 0.899, 0.8447], ["Sr", 0.0152, 0.0454, 0.9506], ["Sr", 0.2409, 0.9385, 0.5855], ["O", 0.81, 0.2779, 0.6226], ["Sr", 0.7017, 0.8964, 0.699], ["Sr", 0.8595, 0.3307, 0.9402], ["Sr", 0.4069, 0.6318, 0.7647], ["Al", 0.9533, 0.6914, 0.836], ["Sr", 0.5027, 0.1717, 0.9383], ["O", 0.0508, 0.668, 0.5592], ["Sr", 0.9726, 0.4034, 0.5885], ["Sr", 0.7016, 0.4176, 0.87], ["O", 0.3153, 0.4078, 0.7333], ["O", 0.3436, 0.135, 0.6824], ["Sr", 0.2847, 0.6964, 0.8135], ["O", 0.4401, 0.5275, 0.6286], ["O", 0.176, 0.3162, 0.9651], ["O", 0.3293, 0.0235, 0.9093], ["O", 0.8293, 0.7459, 0.8338], ["Sr", 0.6983, 0.5954, 0.9448], ["Al", 0.519, 0.1746, 0.6901], ["Sr", 0.8603, 0.1661, 0.8825], ["Sr", 0.6487, 0.9415, 0.9384], ["O", 0.6143, 0.7818, 0.7378], ["O", 0.6375, 0.8928, 0.6234], ["O", 0.9013, 0.5153, 0.8379], ["Sr", 0.4719, 0.9307, 0.6512]]}, "structure_after_r2scan": {"lattice_angstrom": [[9.567, 5.524, 0.0], [-9.567, 5.524, 0.0], [0.0, 0.0, 52.631]], "sites_fractional": [["Ga", 0.0104, 0.5188, 0.5315], ["Ga", 0.1488, 0.8119, 0.5321], ["Ga", 0.0062, 0.9985, 0.5345], ["Ga", 0.1681, 0.3516, 0.5324], ["Ga", 0.324, 0.6445, 0.5319], ["Ga", 0.335, 0.1742, 0.5369], ["Ga", 0.5026, 0.4994, 0.5354], ["Ga", 0.6782, 0.8338, 0.5358], ["Ga", 0.4893, 0.9847, 0.5363], ["Ga", 0.672, 0.3309, 0.535], ["Ga", 0.8343, 0.6629, 0.524], ["Ga", 0.8401, 0.1692, 0.5352], ["N", 0.1779, 0.6687, 0.518], ["N", 0.3223, 0.9934, 0.5241], ["N", 0.1681, 0.176, 0.5231], ["N", 0.343, 0.4955, 0.5186], ["N", 0.4988, 0.8209, 0.5236], ["N", 0.5054, 0.3331, 0.5224], ["N", 0.6673, 0.6647, 0.5208], ["N", 0.8395, 0.0022, 0.5218], ["N", 0.6622, 0.1565, 0.5232], ["N", 0.8344, 0.4957, 0.5193], ["N", 0.9993, 0.832, 0.5184], ["N", 0.9967, 0.3407, 0.5207], ["Ga", 0.1685, 0.6671, 0.4821], ["Ga", 0.3325, 0.0001, 0.4856], ["Ga", 0.1678, 0.1688, 0.4852], ["Ga", 0.3348, 0.4994, 0.4828], ["Ga", 0.5, 0.832, 0.4853], ["Ga", 0.5006, 0.3336, 0.4852], ["Ga", 0.6632, 0.6664, 0.4835], ["Ga", 0.8343, 0.0006, 0.4849], ["Ga", 0.6659, 0.1647, 0.4855], ["Ga", 0.8327, 0.4963, 0.4825], ["Ga", 0.0021, 0.836, 0.4821], ["Ga", 0.9988, 0.3333, 0.4839], ["N", 0.0, 0.5, 0.4716], ["N", 0.1667, 0.8333, 0.4716], ["N", 0.0, 0.0, 0.4716], ["N", 0.1667, 0.3333, 0.4716], ["N", 0.3333, 0.6667, 0.4716], ["N", 0.3333, 0.1667, 0.4716], ["N", 0.5, 0.5, 0.4716], ["N", 0.6667, 0.8333, 0.4716], ["N", 0.5, 0.0, 0.4716], ["N", 0.6667, 0.3333, 0.4716], ["N", 0.8333, 0.6667, 0.4716], ["N", 0.8333, 0.1667, 0.4716], ["Ga", 0.0, 0.5, 0.4344], ["Ga", 0.1667, 0.8333, 0.4344], ["Ga", 0.0, 0.0, 0.4344], ["Ga", 0.1667, 0.3333, 0.4344], ["Ga", 0.3333, 0.6667, 0.4344], ["Ga", 0.3333, 0.1667, 0.4344], ["Ga", 0.5, 0.5, 0.4344], ["Ga", 0.6667, 0.8333, 0.4344], ["Ga", 0.5, 0.0, 0.4344], ["Ga", 0.6667, 0.3333, 0.4344], ["Ga", 0.8333, 0.6667, 0.4344], ["Ga", 0.8333, 0.1667, 0.4344], ["N", 0.1667, 0.6667, 0.4222], ["N", 0.3333, 1.0, 0.4222], ["N", 0.1667, 0.1667, 0.4222], ["N", 0.3333, 0.5, 0.4222], ["N", 0.5, 0.8333, 0.4222], ["N", 0.5, 0.3333, 0.4222], ["N", 0.6667, 0.6667, 0.4222], ["N", 0.8333, 1.0, 0.4222], ["N", 0.6667, 0.1667, 0.4222], ["N", 0.8333, 0.5, 0.4222], ["N", 0.0, 0.8333, 0.4222], ["N", 1.0, 0.3333, 0.4222], ["Ga", 0.1667, 0.6667, 0.3851], ["Ga", 0.3333, 1.0, 0.3851], ["Ga", 0.1667, 0.1667, 0.3851], ["Ga", 0.3333, 0.5, 0.3851], ["Ga", 0.5, 0.8333, 0.3851], ["Ga", 0.5, 0.3333, 0.3851], ["Ga", 0.6667, 0.6667, 0.3851], ["Ga", 0.8333, 1.0, 0.3851], ["Ga", 0.6667, 0.1667, 0.3851], ["Ga", 0.8333, 0.5, 0.3851], ["Ga", 0.0, 0.8333, 0.3851], ["Ga", 1.0, 0.3333, 0.3851], ["N", 0.0, 0.5, 0.3729], ["N", 0.1667, 0.8333, 0.3729], ["N", 0.0, 0.0, 0.3729], ["N", 0.1667, 0.3333, 0.3729], ["N", 0.3333, 0.6667, 0.3729], ["N", 0.3333, 0.1667, 0.3729], ["N", 0.5, 0.5, 0.3729], ["N", 0.6667, 0.8333, 0.3729], ["N", 0.5, 0.0, 0.3729], ["N", 0.6667, 0.3333, 0.3729], ["N", 0.8333, 0.6667, 0.3729], ["N", 0.8333, 0.1667, 0.3729], ["Ga", 0.0, 0.5, 0.3357], ["Ga", 0.1667, 0.8333, 0.3357], ["Ga", 0.0, 0.0, 0.3357], ["Ga", 0.1667, 0.3333, 0.3357], ["Ga", 0.3333, 0.6667, 0.3357], ["Ga", 0.3333, 0.1667, 0.3357], ["Ga", 0.5, 0.5, 0.3357], ["Ga", 0.6667, 0.8333, 0.3357], ["Ga", 0.5, 0.0, 0.3357], ["Ga", 0.6667, 0.3333, 0.3357], ["Ga", 0.8333, 0.6667, 0.3357], ["Ga", 0.8333, 0.1667, 0.3357], ["N", 0.1667, 0.6667, 0.3236], ["N", 0.3333, 1.0, 0.3236], ["N", 0.1667, 0.1667, 0.3236], ["N", 0.3333, 0.5, 0.3236], ["N", 0.5, 0.8333, 0.3236], ["N", 0.5, 0.3333, 0.3236], ["N", 0.6667, 0.6667, 0.3236], ["N", 0.8333, 1.0, 0.3236], ["N", 0.6667, 0.1667, 0.3236], ["N", 0.8333, 0.5, 0.3236], ["N", 0.0, 0.8333, 0.3236], ["N", 1.0, 0.3333, 0.3236], ["H", 0.3333, 1.0, 0.3042], ["H", 0.1667, 0.1667, 0.3042], ["H", 0.3333, 0.5, 0.3042], ["H", 0.5, 0.8333, 0.3042], ["H", 0.6667, 0.6667, 0.3042], ["H", 0.6667, 0.1667, 0.3042], ["H", 0.8333, 0.5, 0.3042], ["H", 0.0, 0.8333, 0.3042], ["H", 1.0, 0.3333, 0.3042], ["Ga", 0.0099, 0.5084, 0.9964], ["Ga", 0.1585, 0.845, 0.9988], ["Ga", 0.0033, 0.9927, 0.0057], ["Ga", 0.1587, 0.331, 0.9994], ["Ga", 0.3344, 0.6704, 0.0054], ["Ga", 0.3332, 0.1694, 0.9993], ["Ga", 0.4932, 0.4974, 0.0001], ["Ga", 0.6789, 0.8327, 0.9967], ["Ga", 0.4941, 0.9974, 0.9966], ["Ga", 0.6664, 0.3395, 0.9969], ["Ga", 0.8311, 0.663, 0.007], ["Ga", 0.8318, 0.1641, 0.9974], ["N", 0.1699, 0.6787, 0.0114], ["N", 0.3321, 0.0026, 0.0116], ["N", 0.1653, 0.1665, 0.0127], ["N", 0.3266, 0.4988, 0.0128], ["N", 0.5087, 0.8352, 0.0103], ["N", 0.5007, 0.3356, 0.0122], ["N", 0.6626, 0.6625, 0.0123], ["N", 0.8365, 0.9995, 0.0121], ["N", 0.6633, 0.1668, 0.0097], ["N", 0.8387, 0.4994, 0.0115], ["N", 0.9935, 0.8262, 0.0162], ["N", 0.9961, 0.3355, 0.0112], ["Ga", 0.1648, 0.6679, 0.0491], ["Ga", 0.3339, 0.0007, 0.0485], ["Ga", 0.1684, 0.1683, 0.0498], ["Ga", 0.3321, 0.4984, 0.0499], ["Ga", 0.5033, 0.8362, 0.0487], ["Ga", 0.5008, 0.3332, 0.0488], ["Ga", 0.6644, 0.6665, 0.0497], ["Ga", 0.8324, 0.0007, 0.0492], ["Ga", 0.6659, 0.1668, 0.0475], ["Ga", 0.8339, 0.4969, 0.0492], ["Ga", 0.0006, 0.8329, 0.0521], ["Ga", 0.9988, 0.3333, 0.0482], ["N", 0.0, 0.5, 0.0615], ["N", 0.1667, 0.8333, 0.0615], ["N", 0.0, 0.0, 0.0615], ["N", 0.1667, 0.3333, 0.0615], ["N", 0.3333, 0.6667, 0.0615], ["N", 0.3333, 0.1667, 0.0615], ["N", 0.5, 0.5, 0.0615], ["N", 0.6667, 0.8333, 0.0615], ["N", 0.5, 0.0, 0.0615], ["N", 0.6667, 0.3333, 0.0615], ["N", 0.8333, 0.6667, 0.0615], ["N", 0.8333, 0.1667, 0.0615], ["Ga", 0.0, 0.5, 0.0987], ["Ga", 0.1667, 0.8333, 0.0987], ["Ga", 0.0, 0.0, 0.0987], ["Ga", 0.1667, 0.3333, 0.0987], ["Ga", 0.3333, 0.6667, 0.0987], ["Ga", 0.3333, 0.1667, 0.0987], ["Ga", 0.5, 0.5, 0.0987], ["Ga", 0.6667, 0.8333, 0.0987], ["Ga", 0.5, 0.0, 0.0987], ["Ga", 0.6667, 0.3333, 0.0987], ["Ga", 0.8333, 0.6667, 0.0987], ["Ga", 0.8333, 0.1667, 0.0987], ["N", 0.1667, 0.6667, 0.1109], ["N", 0.3333, 1.0, 0.1109], ["N", 0.1667, 0.1667, 0.1109], ["N", 0.3333, 0.5, 0.1109], ["N", 0.5, 0.8333, 0.1109], ["N", 0.5, 0.3333, 0.1109], ["N", 0.6667, 0.6667, 0.1109], ["N", 0.8333, 1.0, 0.1109], ["N", 0.6667, 0.1667, 0.1109], ["N", 0.8333, 0.5, 0.1109], ["N", 0.0, 0.8333, 0.1109], ["N", 1.0, 0.3333, 0.1109], ["Ga", 0.1667, 0.6667, 0.148], ["Ga", 0.3333, 1.0, 0.148], ["Ga", 0.1667, 0.1667, 0.148], ["Ga", 0.3333, 0.5, 0.148], ["Ga", 0.5, 0.8333, 0.148], ["Ga", 0.5, 0.3333, 0.148], ["Ga", 0.6667, 0.6667, 0.148], ["Ga", 0.8333, 1.0, 0.148], ["Ga", 0.6667, 0.1667, 0.148], ["Ga", 0.8333, 0.5, 0.148], ["Ga", 0.0, 0.8333, 0.148], ["Ga", 1.0, 0.3333, 0.148], ["N", 0.0, 0.5, 0.1602], ["N", 0.1667, 0.8333, 0.1602], ["N", 0.0, 0.0, 0.1602], ["N", 0.1667, 0.3333, 0.1602], ["N", 0.3333, 0.6667, 0.1602], ["N", 0.3333, 0.1667, 0.1602], ["N", 0.5, 0.5, 0.1602], ["N", 0.6667, 0.8333, 0.1602], ["N", 0.5, 0.0, 0.1602], ["N", 0.6667, 0.3333, 0.1602], ["N", 0.8333, 0.6667, 0.1602], ["N", 0.8333, 0.1667, 0.1602], ["Ga", 0.0, 0.5, 0.1974], ["Ga", 0.1667, 0.8333, 0.1974], ["Ga", 0.0, 0.0, 0.1974], ["Ga", 0.1667, 0.3333, 0.1974], ["Ga", 0.3333, 0.6667, 0.1974], ["Ga", 0.3333, 0.1667, 0.1974], ["Ga", 0.5, 0.5, 0.1974], ["Ga", 0.6667, 0.8333, 0.1974], ["Ga", 0.5, 0.0, 0.1974], ["Ga", 0.6667, 0.3333, 0.1974], ["Ga", 0.8333, 0.6667, 0.1974], ["Ga", 0.8333, 0.1667, 0.1974], ["N", 0.1667, 0.6667, 0.2095], ["N", 0.3333, 1.0, 0.2095], ["N", 0.1667, 0.1667, 0.2095], ["N", 0.3333, 0.5, 0.2095], ["N", 0.5, 0.8333, 0.2095], ["N", 0.5, 0.3333, 0.2095], ["N", 0.6667, 0.6667, 0.2095], ["N", 0.8333, 1.0, 0.2095], ["N", 0.6667, 0.1667, 0.2095], ["N", 0.8333, 0.5, 0.2095], ["N", 0.0, 0.8333, 0.2095], ["N", 1.0, 0.3333, 0.2095], ["H", 0.3333, 1.0, 0.2289], ["H", 0.1667, 0.1667, 0.2289], ["H", 0.3333, 0.5, 0.2289], ["H", 0.5, 0.8333, 0.2289], ["H", 0.6667, 0.6667, 0.2289], ["H", 0.6667, 0.1667, 0.2289], ["H", 0.8333, 0.5, 0.2289], ["H", 0.0, 0.8333, 0.2289], ["H", 1.0, 0.3333, 0.2289], ["O", 0.2151, 0.0914, 0.7366], ["O", 0.4564, 0.9637, 0.9628], ["O", 0.9007, 0.4867, 0.6644], ["O", 0.255, 0.4393, 0.6694], ["Sr", 0.4595, 0.6284, 0.8816], ["O", 0.926, 0.1948, 0.8383], ["Sr", 0.9863, 0.0363, 0.8173], ["Sr", 0.859, 0.7159, 0.5837], ["O", 0.3319, 0.7213, 0.6618], ["O", 0.1811, 0.2116, 0.7929], ["O", 0.9895, 0.4227, 0.9015], ["O", 0.7151, 0.8306, 0.5695], ["O", 0.632, 0.8882, 0.8755], ["O", 0.0046, 0.7701, 0.8614], ["Sr", 0.157, 0.0337, 0.6473], ["O", 0.0625, 0.8252, 0.8137], ["Sr", 0.6696, 0.1273, 0.5935], ["Sr", 0.1102, 0.7101, 0.6448], ["O", 0.0241, 0.538, 0.7169], ["O", 0.1007, 0.1993, 0.623], ["O", 0.8779, 0.7184, 0.7468], ["O", 0.9538, 0.8483, 0.62], ["O", 0.5422, 0.0819, 0.695], ["Sr", 0.2125, 0.1579, 0.8904], ["Sr", 0.8292, 0.3194, 0.8121], ["O", 0.0963, 0.4651, 0.794], ["O", 0.3146, 0.714, 0.9093], ["Sr", 0.1772, 0.364, 0.8279], ["Al", 0.7645, 0.4076, 0.6421], ["Sr", 0.359, 0.2978, 0.7623], ["O", 0.2317, 0.7724, 0.7622], ["O", 0.5959, 0.2757, 0.6533], ["O", 0.1964, 0.4887, 0.559], ["Sr", 0.7235, 0.748, 0.6402], ["O", 0.8795, 0.1946, 0.5694], ["O", 0.0505, 0.5399, 0.963], ["Sr", 0.5537, 0.3758, 0.5946], ["O", 0.469, 0.4022, 0.8491], ["O", 0.4615, 0.9473, 0.5705], ["Sr", 0.5438, 0.5886, 0.8183], ["Sr", 0.6378, 0.0576, 0.7638], ["O", 0.0957, 0.895, 0.9703], ["O", 0.9636, 0.0513, 0.9064], ["O", 0.1019, 0.8481, 0.6792], ["O", 0.332, 0.2006, 0.9655], ["O", 0.535, 0.5403, 0.7738], ["Sr", 0.6107, 0.5742, 0.7281], ["Sr", 0.2614, 0.3864, 0.5967], ["O", 0.8283, 0.291, 0.7552], ["O", 0.2812, 0.5825, 0.8497], ["O", 0.834, 0.1393, 0.9635], ["O", 0.2951, 0.9464, 0.6273], ["Sr", 0.44, 0.1734, 0.8304], ["O", 0.7306, 0.8247, 0.9641], ["Al", 0.3273, 0.3455, 0.953], ["Sr", 0.226, 0.8334, 0.9376], ["Sr", 0.8299, 0.8466, 0.8786], ["Sr", 0.1779, 0.2311, 0.7038], ["O", 0.5004, 0.7711, 0.8012], ["O", 0.6263, 0.1978, 0.8589], ["Sr", 0.024, 0.2595, 0.7654], ["Sr", 0.1831, 0.4884, 0.929], ["Sr", 0.4662, 0.9784, 0.8822], ["O", 0.7184, 0.3631, 0.5687], ["O", 0.3224, 0.3617, 0.9205], ["Sr", 0.6439, 0.9752, 0.8266], ["Sr", 0.904, 0.6566, 0.6982], ["Sr", 0.1271, 0.6272, 0.874], ["O", 0.4974, 0.522, 0.5697], ["O", 0.6796, 0.3829, 0.9631], ["O", 0.8267, 0.0363, 0.785], ["O", 0.4651, 0.5018, 0.9661], ["O", 0.6618, 0.1437, 0.9165], ["O", 0.0318, 0.9535, 0.5663], ["O", 0.6836, 0.6974, 0.6847], ["O", 0.68, 0.6253, 0.8994], ["O", 0.6172, 0.3846, 0.7032], ["Sr", 0.1076, 0.8997, 0.7659], ["O", 0.1761, 0.0688, 0.848], ["Sr", 0.2838, 0.9675, 0.7089], ["Sr", 0.2424, 0.5839, 0.7033], ["O", 0.926, 0.1643, 0.6934], ["Sr", 0.8245, 0.3141, 0.7086], ["Al", 0.3065, 0.5708, 0.6452], ["O", 0.1692, 0.5231, 0.6223], ["Sr", 0.916, 0.0297, 0.5973], ["O", 0.587, 0.1298, 0.8022], ["Al", 0.1508, 0.9024, 0.8441], ["Sr", 0.9997, 0.3038, 0.6512], ["Sr", 0.735, 0.7945, 0.7734], ["Sr", 0.9854, 0.5572, 0.7597], ["Sr", 0.4971, 0.452, 0.6652], ["O", 0.3504, 0.1964, 0.5715], ["O", 0.7225, 0.5277, 0.6263], ["Sr", 0.5014, 0.7532, 0.5918], ["O", 0.3032, 0.895, 0.8458], ["Sr", 0.9973, 0.055, 0.9488], ["Sr", 0.2449, 0.9586, 0.5855], ["O", 0.8195, 0.3176, 0.6212], ["Sr", 0.7184, 0.9247, 0.7009], ["Sr", 0.8476, 0.3367, 0.9396], ["Sr", 0.3845, 0.6524, 0.7618], ["Al", 0.9076, 0.7038, 0.8314], ["Sr", 0.4889, 0.1756, 0.9368], ["O", 0.0374, 0.6672, 0.559], ["Sr", 0.9789, 0.4411, 0.5883], ["Sr", 0.6777, 0.438, 0.8688], ["O", 0.2956, 0.4352, 0.7323], ["O", 0.3507, 0.1853, 0.6812], ["Sr", 0.2619, 0.722, 0.8109], ["O", 0.4476, 0.5721, 0.6282], ["O", 0.1651, 0.32, 0.9649], ["O", 0.3055, 0.0232, 0.9096], ["O", 0.7903, 0.7685, 0.8287], ["Sr", 0.6822, 0.6021, 0.9427], ["Al", 0.529, 0.2289, 0.685], ["Sr", 0.8323, 0.1863, 0.8804], ["Sr", 0.6361, 0.9445, 0.9357], ["O", 0.5998, 0.8114, 0.7384], ["O", 0.6568, 0.9338, 0.6217], ["O", 0.8411, 0.5253, 0.832], ["Sr", 0.4881, 0.9678, 0.6504]]}, "definitions": "The barrier for holes is the channel's valence edge less the insulator's, and that for electrons is the insulator's conduction edge less the channel's. By our own rule, the glass's valence edge passes over one filled level for every 20 anions, which in oxides usually puts it 0.2 to 0.7 eV under the highest, and with nitrogen can put it further. Its conduction edge passes over up to as many empty levels that are spread over fewer than ten atoms.", "run_times": ["r²SCAN and HSE06 on the channel's crystal (4 atoms): 11 s on 16 vCPUs (Intel Xeon).", "melt, quench and vibrations of the glass with PET-MAD, 6 runs (113 atoms): 2,340 to 8,472 s each on 4 vCPUs (AMD EPYC).", "r²SCAN relaxation of the glass in the DFT code, 6 runs (113 atoms): 171 to 384 s each on 16 vCPUs (AMD EPYC, Intel Xeon).", "levels of the glass in the DFT code, once with HSE06 and twice with dielectric-dependent PBE0, 6 runs (113 atoms): 332 to 645 s each on 16 vCPUs (AMD EPYC, Intel Xeon).", "melt and quench of the insulator on the channel with PET-MAD, 10 runs (290 atoms): 685 to 2,175 s each on 16 vCPUs (AMD EPYC, Intel Xeon).", "r²SCAN relaxation of the stack in the DFT code, 10 runs (380 atoms): 711 to 2,630 s each on 16 vCPUs (Intel Xeon)."]}